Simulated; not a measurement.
{"formula": "YCu9In2", "space_group": "R-3m", "property": "electric field gradients and quadrupole couplings", "method": {"name": "r²SCAN", "program": "dft", "known_error": "In our tests on 74 crystals, 83 quadrupole couplings of various elements lay typically 10% from the measured ones, and within 25% four times in five, though small ones can be far off."}, "notes": ["The gradients are for atoms at rest. Vzz is the tensor's principal value of largest size. A coupling is the size of eQVzz/h, for the isotope's tabulated quadrupole moment Q (Stone, IAEA, INDC(NDS)-0833, 2021). A site's number counts its element's sites in the structure's order.", "Spin–orbit coupling is left out, which can move the gradients at and beside In. In our tests it moved some heavy elements' by next to nothing, and Bi's in Bi₂Se₃ by over half."], "caution": "Some of these results are doubtful; see the notes after them.", "values": {"sites": {"Y": {"Vzz_1e21_V_per_m2": 3.89, "asymmetry": 0.0}, "Cu1": {"Vzz_1e21_V_per_m2": -5.14, "asymmetry": 0.0, "Vzz_axis": "along c", "isotope": "63Cu", "quadrupole_coupling_size_MHz": 27.3, "highest_NQR_line_MHz": 13.7}, "Cu2": {"Vzz_1e21_V_per_m2": -5.34, "asymmetry": 0.0, "Vzz_axis": "along c", "isotope": "63Cu", "quadrupole_coupling_size_MHz": 28.4, "highest_NQR_line_MHz": 14.2}, "Cu3": {"Vzz_1e21_V_per_m2": -4.56, "asymmetry": 0.27, "Vzz_axis": "at 41° to its shortest bond (to Cu)", "isotope": "63Cu", "quadrupole_coupling_size_MHz": 24.2, "highest_NQR_line_MHz": 12.3}, "In": {"Vzz_1e21_V_per_m2": -1.4, "asymmetry": 0.0, "isotope": "115In", "quadrupole_coupling_size_MHz": 26.2, "highest_NQR_line_MHz": 4.36}}}, "structure": {"cell": {"a": 5.002, "c": 24.034}, "sites": [["Y", "3a", 0, 0, 0], ["Cu", "3b", 0, 0, 0.5], ["Cu", "6c", 0, 0, 0.3337], ["Cu", "18h", 0.1651, 0.8349, 0.2494], ["In", "6c", 0, 0, 0.1408]], "relaxed_in": "r²SCAN", "starting_structure": "a calculated one from the Alexandria database"}, "ground_state": {"method": "r²SCAN", "program": "dft", "energy_above_hull_meV_per_atom": 16, "magnetic_order": "none"}, "notes_on_the_results": {"notes": ["By Löwdin's projections, Cu1's d orbitals hold 9.79 electrons, and dxy + dx²−y² − (dxz + dyz)/2 − dz² is −0.02, with z along the axis of Vzz; Cu2's d orbitals hold 9.75 electrons, and dxy + dx²−y² − (dxz + dyz)/2 − dz² is +0.01, with z along the axis of Vzz; Cu3's d orbitals hold 9.76 electrons, and dxy + dx²−y² − (dxz + dyz)/2 − dz² is 0.00, with z along the axis of Vzz. These counts move charge from anions to cations, so they compare only between sites with like neighbours, and to about 0.03 electron. A positive imbalance makes Vzz more positive, but uneven p orbitals, which aren't counted, often outweigh it.", "At Y and In, a coarser mesh of k-points may change the gradient by up to a quarter, or by 0.04 × 10²¹ V/m² where it is small.", "The remaining notes are on the crystal's structure and ground state.", "Another structure of this formula, one built by analogy with a form of GdCu₉In₂, in space group P4/mbm, lies 10 meV per atom below the crystal."]}, "run_times": {"this_property": ["r²SCAN single point with electric field gradients (12 atoms, 1,323 k-points): 19 s on 16 vCPUs (AMD EPYC).", "r²SCAN single point with electric field gradients (12 atoms, 500 k-points): 26 s on 4 vCPUs (AMD EPYC).", "r²SCAN single point (12 atoms, 500 k-points): 35 s on 4 vCPUs (AMD EPYC).", "Together these used 9.1 vCPU-minutes."]}}